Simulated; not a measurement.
{"formula": "Ba3Bi2", "space_group": "I-42d", "property": "orbital make-up of the electronic states", "method": {"name": "r²SCAN+rVV10, with Löwdin's projections of the states", "program": "our DFT code", "known_error": "In our tests on 61 crystals, our DFT code and VASP agreed within 0.05 eV on a centre and 1 point on a share nine times in ten, but another choice of orbitals often changes a share by 10 to 60% of itself, and typically moves a centre by 0.1 eV, or by 0.3 for an early metal's d and 0.7 for a metal's p."}, "notes": ["Our DFT code projects the states on free atoms' orbitals, made orthogonal by Löwdin's method, and our own script averages over energy, so counts and shares are approximate.", "A shell's centre is the mean energy of the middle 80% of its filled states, over all its element's atoms, and its marks are the means around their 10% and 90% points. Its count includes its share of the bonds, so a formally empty shell has one too.", "Energies are from the valence-band top, and states are counted down to −17 eV. A shell may have gaps between its marks, so its centre is a mean and needn't be a level. Weight in a distant band can pull a mark far out, and the centre too.", "The shares of the highest filled and the lowest empty state are means over any states that are degenerate with them. Those within 0.3 eV can differ, since a flatter band nearby can outweigh that state.", "The rest of the states lies in shells that aren't named, such as most elements' outer s, or in no orbital, as between the atoms. Most metals' empty p shells aren't projected on, so their neighbours' counts and shares take in part of that weight.", "The empty d shell of Ba is projected on for the shares, and not for the counts.", "The d shell of Ba is wide enough to take in part of the neighbours' states, so its weight in the filled states can be too high.", "These states are calculated without spin–orbit coupling, which would split Ba 5p and Bi 6p, and could mix or swap the make-up of the band edges.", "The remaining notes are on the crystal's structure and ground state.", "The ground state's band edges weren't searched for again with spin–orbit coupling, so its gap with that may be too wide. The ground state's two gaps alone don't show whether spin–orbit coupling has inverted the bands.", "Without spin–orbit coupling, the gap in r²SCAN+rVV10 of a compound of Pb, Bi or Po can be far wider than the real one, as it is in PbTe and Bi₂Te₃."], "structure": {"cell": {"a": 10.65, "c": 31.948}, "sites": [["Ba", "16e", 0.0685, 0.1814, 0.0663], ["Ba", "16e", 0.0727, 0.1868, 0.3921], ["Ba", "16e", 0.0833, 0.1592, 0.7326], ["Bi", "8c", 0, 0, 0.1654], ["Bi", "8d", 0.3795, 0.25, 0.125], ["Bi", "16e", 0.1405, 0.243, 0.2885]], "relaxed_in": "r²SCAN+rVV10", "starting_structure": "a guess, made by putting other elements into another crystal's structure, and relaxing or resizing it with learned potentials"}, "values": {"filled_shells": {"Ba 5p": {"electrons_per_atom": 6.0, "centre_eV": -13.76, "lower_mark_eV": -14.1, "upper_mark_eV": -13.5}, "Bi 6s": {"electrons_per_atom": 1.8, "centre_eV": -9.52, "lower_mark_eV": -10.0, "upper_mark_eV": -9.4}, "Bi 6p": {"electrons_per_atom": 4.9, "centre_eV": -1.03, "lower_mark_eV": -1.9, "upper_mark_eV": -0.4}}, "shares_within_0.3_eV_of_the_valence_band_top_percent": {"Bi 6p": 73, "Ba 5d": 23, "the rest": 4}, "shares_within_0.3_eV_of_the_conduction_band_bottom_percent": {"Ba 5d": 60, "Bi 6p": 13, "Bi 6s": 2, "the rest": 26}, "shares_of_the_highest_filled_state_percent": {"Bi 6p": 77, "Ba 5d": 18, "the rest": 4}, "shares_of_the_lowest_empty_state_percent": {"Ba 5d": 47, "Bi 6p": 8, "Bi 6s": 6, "the rest": 39}}, "ground_state": {"method": "r²SCAN+rVV10", "program": "our DFT code", "energy_above_hull_meV_per_atom": 0, "magnetic_order": "none"}, "notes_on_the_results": {"notes": ["The highest energy at which Ba 5p holds most of the states is −13.45 eV, and the next band begins 3.55 eV above that."]}, "run_times": {"this_property": ["Our DFT code, r²SCAN+rVV10 single point with density of states, 2 runs (40 atoms, 3×3×3 k-mesh, 6×6×6 k-mesh for the density of states): 8.4 to 11 min each on 16 vCPUs (AMD EPYC).", "Of these, the runs added for the analysis of the shells (methods run: r²SCAN+rVV10) used 2.8 vCPU-hours.", "Of these, the runs added for the analysis of the band edges (methods run: r²SCAN+rVV10) used 2.2 vCPU-hours.", "A calculation may also rest on runs that weren't added for it."]}}